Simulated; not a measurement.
{"subject": "A step of wet etching: the Si–H bond of Si(BH₃⁻)(SiH₃)(OH)–H, attacked in water by HF, with 3 further water molecules", "context": "The cluster is a free molecule that stands for one site of silicon with boron, with no lattice to hold it. The etchant is met in dilute HF. Clusters and etchants are crossed systematically, so this needn't be a workable etch, and one step's rate isn't a film's etch rate.", "cluster_smiles": "[BH3-][Si:1](O)([SiH3])[H:2]", "etchant_smiles": "[FH:3]", "numbered_atoms": "1 is the centre, 2 leaves it, and 3 or an atom like it attacks. Protons on N, O, S and halogens are free to move, so the names are of the starting forms.", "total_charge": -1, "method": {"search": "A learned potential (OrbMol-v2), with a correction for the solvent that we fitted to DFT, searched at random for the complexes, intermediates and saddles, with protons passing directly or by way of the other molecules. It kept only paths on which the named etchant breaks the named bond, though a water may bind the centre too, and which leave the cluster's other bonds whole. So an attack by another of the molecules, on another bond or on a capping group may be faster. Most of that search ran on a quicker network that we taught to copy the potential, which then refined the lowest. All structures are closed shells, so no path by way of radicals, or of the solid's own electrons and holes, was searched.", "structures_and_vibrations": "B3LYP-D4 in PySCF, in a C-PCM continuum of water with SMD's radii (but at least 2 Å for metals), then converged the lowest candidates, followed each saddle downhill to both its ends by relaxations in short steps, and gave the vibrations, by differences of its forces. Its basis is def2-SVP on H to F, and def2-TZVP on heavier atoms without the main groups' f functions, with diffuse functions on N, chalcogens and halogens. Every structure, vibration and energy here is from DFT or beyond. ", "energies": "Final energies are single points by PySCF, in the def2-TZVPD basis with density fitting, in SMD's continuum of water at 25 °C, with SMD18's radii for Br and I and at least 2 Å for each metal. Elements past Kr have def2's scalar-relativistic core potentials, and there is no other relativity, no spin–orbit coupling and no counterpoise correction. The second continuum is C-PCM, with 1.2 times the van der Waals radii (1.32 Å for H, and at least 2.4 Å for metals) and no surface tensions. The values in a vacuum are on the same structures. There most ions with two or more negative charges don't bind their last electrons, which only the basis holds in. CCSD(T) is a composite estimate of its basis limit in a vacuum, with ωB97M-V's solvation energy added: Hartree–Fock in quadruple zeta, MP2's correlation extrapolated from triple and quadruple zeta (both by PySCF), and Psi4's DLPNO-CCSD(T) less its local MP2 in triple zeta, with its normal cut-offs, but for a tight one on pairs and looser ones on triples. The bases are jun-cc-pV(n+d)Z for H, B to F and Al to Cl, cc-pwCVnZ for the d block, and aug-cc-pwCVnZ less its highest diffuse shell for the heavier p block, with core potentials from Cu on. The d block's outer cores and the heavier p block's d shells are correlated, and other cores are frozen. On 14 small reactions of ours, the local approximation was 0.014 eV (0.6% of their mean size) from canonical CCSD(T) on average, and at most 0.04 eV (3%), and bound every complex a little too weakly.", "charges_and_bond_orders": "Charges, Wiberg's bond orders (both in intrinsic atomic orbitals) and frontier levels are ωB97M-V's in SMD. Atoms are numbered by their lines in that point's own structure, and angles are in degrees.", "free_energies": "A free energy adds to each method's energy the zero-point and thermal terms of a rigid rotor and harmonic oscillator, with Grimme's free-rotor entropy for soft modes, at 1 mol/L. Each state is the lowest arrangement that was found for it, with no symmetry number or entropy of conformers, so values are for one bond. Changes of conformer and of hydrogen bonds, the moves of protons away from an intermediate's centre or within the reactants' and products' complexes, and a metal's uptake of water are all taken to be fast.", "barriers_and_rates": "The barrier is the largest rise in free energy along the path, from the separate reactants, their complex, or any intermediate that is reached before that rise's top. B3LYP-D4, with estimated thermal terms, judges which minima off the path are so reached. But where such a minimum seemed deep enough to raise the barrier, and its way in lay within about 30 kJ/mol of that top, ωB97M-V at 25 °C settles it for all methods. Every method's barrier is along the path that is lowest by ωB97M-V, which needn't be its own lowest. Rates are Eyring's, with no tunnelling or recrossing. The continuum is that of pure water at 25 °C at every temperature, which is a rough stand-in for a hot or concentrated bath, and its own entropy is counted in the energy. Bringing molecules together costs a gas's entropy here, so a barrier from the separate reactants probably grows too fast with temperature, by roughly 15 kJ/mol in 100 K, and these rates give no reliable activation energy."}, "known_errors": "These calculations missed their check against measurements, in every method. On 31 measured rates of molecules in water, ωB97M-V's barriers are 13 kJ/mol (17%) off on average, which is over a hundredfold in rate. It orders 49 of 53 clearly different pairs of molecules' rates rightly, but its differences are about as far off as the measured ones are large. Against 19 etch rates of Si, Ge and their compounds, each taken as one site's barrier, it's 27 kJ/mol (30%) off, and orders only 16 of 21 clear pairs rightly, so it doesn't predict selectivities. Its 22 activation energies are 30 kJ/mol (51%) too low on average. No molecule tested an oxidation, fluoride's attack on Si, or any bond of Si or Ge but Si–O, and nothing tested HfO₂, ZrO₂, a low-k film or any III–V compound but AlN. For Si–Si and Si–H bonds, ωB97M-V's barriers are 4 kJ/mol (5%) off on average against five etch rates of silicon, in baths with no oxidant. In our own tests, three new searches in place of the one, with an earlier and less thorough way of following them up, moved 102 barriers by 4 kJ/mol (6%) on average, 13 of them by over 10, and by at most 26. Converging and vibrating the structures again in a triple-zeta basis on every atom moved 21 smaller cases' barriers by 1.2 kJ/mol (1.4%) on average, and by at most 4. The forces leave out the grid's response. Adding it, on a finer grid, moved 34 structures' free energies by 0.3 kJ/mol on average (0.4% of a typical barrier), and by at most 3.", "separate_reactants": {"about": "The zero of every level is the cluster alone at 1 mol/L, and the etchant together with its waters at 1 mol/L, each in the continuum.", "cluster": {"centre": "Si2", "centre's_charge": 0.83, "centre's_neighbours": [{"atoms": "Si2–H8", "group": "H, which leaves", "length_ang": 1.51, "bond_order": 0.88, "charge": -0.21}, {"atoms": "Si2–B1", "group": "BH₃", "length_ang": 1.994, "bond_order": 1.03, "charge": -0.74, "angle_from_the_leaving_atom": 116}, {"atoms": "Si2–O3", "group": "OH", "length_ang": 1.709, "bond_order": 0.7, "charge": -0.93, "hydrogen_bonds_accepted": 0, "angle_from_the_leaving_atom": 105}, {"atoms": "Si2–Si4", "group": "SiH₃", "length_ang": 2.369, "bond_order": 0.94, "charge": 0.29, "angle_from_the_leaving_atom": 102}], "highest_filled_eV": -8.387, "lowest_empty_eV": 0.977}, "etchant_with_its_waters": {"molecules": "HF + 3 H₂O", "highest_filled_eV": -11.694}}, "mechanism": "associative: the centre takes a new group, and the bond breaks afterwards", "lowest_path_found": [{"point": "the reactants' complex", "molecules": "BSi₂H₈O⁻ + HF + 3 H₂O", "free_energy_at_25_C_kJ_per_mol": {"ωB97M-V": 21.8, "PBE0-D3(BJ)": 17.2, "r²SCAN-D4": 17.0, "LC-ωPBE-D3(BJ)": 21.5, "CCSD(T)": 23.5, "ωB97M-V in C-PCM": 16.0}, "energy_without_thermal_terms_by_ωB97M-V_kJ_per_mol": -31.9, "centre": "Si2", "centre's_charge": 0.8, "centre's_neighbours": [{"atoms": "Si2–H5", "group": "H, which leaves", "length_ang": 1.5, "bond_order": 0.92, "charge": -0.17}, {"atoms": "Si2–B1", "group": "BH₃", "length_ang": 1.995, "bond_order": 1.02, "charge": -0.77, "angle_from_the_leaving_atom": 117}, {"atoms": "Si2–O3", "group": "OH", "length_ang": 1.735, "bond_order": 0.65, "charge": -0.83, "hydrogen_bonds_accepted": 1, "angle_from_the_leaving_atom": 100}, {"atoms": "Si2–Si4", "group": "SiH₃", "length_ang": 2.365, "bond_order": 0.96, "charge": 0.31, "angle_from_the_leaving_atom": 104}]}, {"point": "saddle 1", "what": "Between the two ends of its descents, Si2–F6 forms and H13 moves from F6 to O3.", "unstable_mode_per_cm": "78i", "that_mode_mostly_changes": ["Si2–F6", "F6–H13"], "free_energy_at_25_C_kJ_per_mol": {"ωB97M-V": 89.8, "PBE0-D3(BJ)": 94.8, "r²SCAN-D4": 89.6, "LC-ωPBE-D3(BJ)": 95.4, "CCSD(T)": 101.4, "ωB97M-V in C-PCM": 92.8}, "energy_without_thermal_terms_by_ωB97M-V_kJ_per_mol": 32.3, "centre": "Si2", "centre's_charge": 0.84, "centre's_neighbours": [{"atoms": "Si2–H5", "group": "H, which leaves", "length_ang": 1.549, "bond_order": 0.8, "charge": -0.28}, {"atoms": "Si2–B1", "group": "BH₃", "length_ang": 2.003, "bond_order": 1.02, "charge": -0.73, "angle_from_the_leaving_atom": 104}, {"atoms": "Si2–O3", "group": "OH₂", "length_ang": 1.875, "bond_order": 0.48, "charge": -0.68, "hydrogen_bonds_accepted": 0, "angle_from_the_leaving_atom": 84}, {"atoms": "Si2–Si4", "group": "SiH₃", "length_ang": 2.357, "bond_order": 0.94, "charge": 0.31, "angle_from_the_leaving_atom": 92}, {"atoms": "Si2–F6", "group": "F", "length_ang": 1.999, "bond_order": 0.28, "charge": -0.68, "hydrogen_bonds_accepted": 1, "angle_from_the_leaving_atom": 157}], "other_changing_bonds": [{"atoms": "F6–H13", "length_ang": 2.074, "bond_order": 0}]}, {"point": "intermediate 1", "what": "an adduct", "molecules": "BSi₂H₉OF⁻ + 3 H₂O", "free_energy_at_25_C_kJ_per_mol": {"ωB97M-V": 85.8, "PBE0-D3(BJ)": 91.0, "r²SCAN-D4": 85.9, "LC-ωPBE-D3(BJ)": 92.1, "CCSD(T)": 96.8, "ωB97M-V in C-PCM": 89.9}, "energy_without_thermal_terms_by_ωB97M-V_kJ_per_mol": 29.4, "centre": "Si2", "centre's_charge": 0.86, "centre's_neighbours": [{"atoms": "Si2–H5", "group": "H, which leaves", "length_ang": 1.554, "bond_order": 0.78, "charge": -0.29}, {"atoms": "Si2–B1", "group": "BH₃", "length_ang": 2.004, "bond_order": 1.02, "charge": -0.74, "angle_from_the_leaving_atom": 103}, {"atoms": "Si2–O3", "group": "OH₂", "length_ang": 1.897, "bond_order": 0.46, "charge": -0.68, "hydrogen_bonds_accepted": 0, "angle_from_the_leaving_atom": 82}, {"atoms": "Si2–Si4", "group": "SiH₃", "length_ang": 2.363, "bond_order": 0.94, "charge": 0.3, "angle_from_the_leaving_atom": 90}, {"atoms": "Si2–F6", "group": "F", "length_ang": 1.919, "bond_order": 0.32, "charge": -0.66, "hydrogen_bonds_accepted": 1, "angle_from_the_leaving_atom": 156}]}, {"point": "saddle 2", "what": "Between the two ends of its descents, Si2–H5 breaks, H18 moves from O3 to O7, H19 moves from O7 to O8 and H20 moves from O8 to H5.", "unstable_mode_per_cm": "583i", "that_mode_mostly_changes": ["O7–H19", "O8–H19"], "free_energy_at_25_C_kJ_per_mol": {"ωB97M-V": 109.4, "PBE0-D3(BJ)": 105.6, "r²SCAN-D4": 94.6, "LC-ωPBE-D3(BJ)": 110.9, "CCSD(T)": 123.3, "ωB97M-V in C-PCM": 122.7}, "energy_without_thermal_terms_by_ωB97M-V_kJ_per_mol": 63.8, "centre": "Si2", "centre's_charge": 0.98, "centre's_neighbours": [{"atoms": "Si2–H5", "group": "H, which leaves", "length_ang": 1.647, "bond_order": 0.57, "charge": -0.33}, {"atoms": "Si2–B1", "group": "BH₃", "length_ang": 2.012, "bond_order": 0.99, "charge": -0.78, "angle_from_the_leaving_atom": 96}, {"atoms": "Si2–O3", "group": "OH", "length_ang": 1.757, "bond_order": 0.62, "charge": -0.85, "hydrogen_bonds_accepted": 1, "angle_from_the_leaving_atom": 86}, {"atoms": "Si2–Si4", "group": "SiH₃", "length_ang": 2.362, "bond_order": 0.92, "charge": 0.28, "angle_from_the_leaving_atom": 83}, {"atoms": "Si2–F6", "group": "F", "length_ang": 1.89, "bond_order": 0.34, "charge": -0.66, "hydrogen_bonds_accepted": 1, "angle_from_the_leaving_atom": 165}], "other_changing_bonds": [{"atoms": "O3–H18", "length_ang": 1.561, "bond_order": 0.17}, {"atoms": "H5–H20", "length_ang": 1.318, "bond_order": 0.14}, {"atoms": "O7–H18", "length_ang": 1.025, "bond_order": 0.66}, {"atoms": "O7–H19", "length_ang": 1.257, "bond_order": 0.38}, {"atoms": "O8–H19", "length_ang": 1.17, "bond_order": 0.46}, {"atoms": "O8–H20", "length_ang": 1.039, "bond_order": 0.66}]}, {"point": "the products' complex", "molecules": "BSi₂H₇OF⁻ + H₂ + 3 H₂O", "free_energy_at_25_C_kJ_per_mol": {"ωB97M-V": -81.0, "PBE0-D3(BJ)": -69.5, "r²SCAN-D4": -80.5, "LC-ωPBE-D3(BJ)": -74.4, "CCSD(T)": -79.1, "ωB97M-V in C-PCM": -85.3}, "energy_without_thermal_terms_by_ωB97M-V_kJ_per_mol": -113.3, "centre": "Si2", "centre's_charge": 1.24, "centre's_neighbours": [{"atoms": "Si2–H5", "group": "H₂, which leaves", "length_ang": 3.891, "bond_order": 0, "charge": -0.0}, {"atoms": "Si2–B1", "group": "BH₃", "length_ang": 1.977, "bond_order": 1.01, "charge": -0.79}, {"atoms": "Si2–O3", "group": "OH", "length_ang": 1.681, "bond_order": 0.74, "charge": -0.9, "hydrogen_bonds_accepted": 1}, {"atoms": "Si2–Si4", "group": "SiH₃", "length_ang": 2.382, "bond_order": 0.9, "charge": 0.24}, {"atoms": "Si2–F6", "group": "F", "length_ang": 1.672, "bond_order": 0.57, "charge": -0.61, "hydrogen_bonds_accepted": 0}]}], "barrier": {"at_25_C_kJ_per_mol": {"ωB97M-V": 109.4, "PBE0-D3(BJ)": 105.6, "r²SCAN-D4": 94.6, "LC-ωPBE-D3(BJ)": 110.9, "CCSD(T)": 123.3, "ωB97M-V in C-PCM": 122.7}, "range_over_the_methods_kJ_per_mol": 28.7, "that_range_as_percent_of_ωB97M-V's_barrier": 26, "by_ωB97M-V_it_runs": "from the separate reactants to saddle 2", "its_parts_by_ωB97M-V_kJ_per_mol": {"energy_in_a_vacuum": 87.9, "the_continuum": -24.1, "zero_point_energy": -3.0, "thermal_enthalpy": -0.6, "minus_T_times_entropy": 49.2}, "the_same_rise_by_the_structures'_B3LYP-D4_kJ_per_mol": 120.5}, "rates": [{"celsius": 25, "barrier_by_ωB97M-V_kJ_per_mol": 109.4, "log10_of_the_rate_per_second_with_1_mol_per_L_of_etchant": {"ωB97M-V": -6.4, "PBE0-D3(BJ)": -5.7, "r²SCAN-D4": -3.8, "LC-ωPBE-D3(BJ)": -6.6, "CCSD(T)": -8.8, "ωB97M-V in C-PCM": -8.7}, "log10_of_the_dilute_rate_constant_from_the_separate_reactants_by_ωB97M-V_L_per_mol_s": -6.4}, {"celsius": 80, "barrier_by_ωB97M-V_kJ_per_mol": 119.2, "log10_of_the_rate_per_second_with_1_mol_per_L_of_etchant": {"ωB97M-V": -4.8, "PBE0-D3(BJ)": -4.2, "r²SCAN-D4": -2.6, "LC-ωPBE-D3(BJ)": -5.0, "CCSD(T)": -6.8, "ωB97M-V in C-PCM": -6.7}}], "another_path": {"mechanism": "dissociative: the bond breaks before the new group binds", "points": ["the reactants' complex", {"point": "saddle 3", "what": "Between the two ends of its descents, Si2–H5 breaks, H19 moves from O7 to H5, H20 moves from O9 to O7 and H23 moves from F6 to O9.", "unstable_mode_per_cm": "418i", "that_mode_mostly_changes": ["O7–H19"], "free_energy_at_25_C_kJ_per_mol": {"ωB97M-V": 115.9, "PBE0-D3(BJ)": 109.6, "r²SCAN-D4": 98.8, "LC-ωPBE-D3(BJ)": 121.1, "CCSD(T)": 125.7, "ωB97M-V in C-PCM": 114.7}, "energy_without_thermal_terms_by_ωB97M-V_kJ_per_mol": 72.8, "centre": "Si2", "centre's_charge": 1.02, "centre's_neighbours": [{"atoms": "Si2–H5", "group": "H₂, which leaves", "length_ang": 1.857, "bond_order": 0.24, "charge": -0.08}, {"atoms": "Si2–B1", "group": "BH₃", "length_ang": 1.969, "bond_order": 1.03, "charge": -0.72, "angle_from_the_leaving_atom": 107}, {"atoms": "Si2–O3", "group": "OH", "length_ang": 1.629, "bond_order": 0.9, "charge": -0.91, "hydrogen_bonds_accepted": 0, "angle_from_the_leaving_atom": 103}, {"atoms": "Si2–Si4", "group": "SiH₃", "length_ang": 2.365, "bond_order": 0.95, "charge": 0.37, "angle_from_the_leaving_atom": 85}], "other_changing_bonds": [{"atoms": "H5–H19", "length_ang": 0.842, "bond_order": 0.65}, {"atoms": "O7–H19", "length_ang": 1.64, "bond_order": 0.14}]}, {"point": "intermediate 2", "what": "an intermediate with the bond broken and nothing in its place", "molecules": "BSi₂H₇O + F⁻ + H₂ + 3 H₂O", "free_energy_at_25_C_kJ_per_mol": {"ωB97M-V": 85.2, "PBE0-D3(BJ)": 89.2, "r²SCAN-D4": 79.3, "LC-ωPBE-D3(BJ)": 95.5, "CCSD(T)": 87.5, "ωB97M-V in C-PCM": 82.1}, "energy_without_thermal_terms_by_ωB97M-V_kJ_per_mol": 58.5, "centre": "Si2", "centre's_charge": 1.04, "centre's_neighbours": [{"atoms": "Si2–H5", "group": "H₂, which leaves", "length_ang": 3.014, "bond_order": 0, "charge": 0.01}, {"atoms": "Si2–B1", "group": "BH₃", "length_ang": 1.907, "bond_order": 1.14, "charge": -0.65, "angle_from_the_leaving_atom": 115}, {"atoms": "Si2–O3", "group": "OH", "length_ang": 1.615, "bond_order": 0.96, "charge": -0.9, "hydrogen_bonds_accepted": 0, "angle_from_the_leaving_atom": 91}, {"atoms": "Si2–Si4", "group": "SiH₃", "length_ang": 2.359, "bond_order": 0.96, "charge": 0.37, "angle_from_the_leaving_atom": 82}]}, {"point": "held point 1", "what": "No lower saddle was found for this part, in which Si2–F6 forms. In its place this is the structure relaxed with Si2–F6 held apart, from which DFT falls to the bonded side when it's let go.", "force_left_on_that_bond_eV_per_ang": 0.0, "free_energy_at_25_C_kJ_per_mol": {"ωB97M-V": 85.7, "PBE0-D3(BJ)": 93.0, "r²SCAN-D4": 80.0, "LC-ωPBE-D3(BJ)": 94.7, "CCSD(T)": 89.5, "ωB97M-V in C-PCM": 86.2}, "energy_without_thermal_terms_by_ωB97M-V_kJ_per_mol": 67.5, "centre": "Si2", "centre's_charge": 1.06, "centre's_neighbours": [{"atoms": "Si2–H5", "group": "H₂, which leaves", "length_ang": 3.709, "bond_order": 0, "charge": -0.0}, {"atoms": "Si2–B1", "group": "BH₃", "length_ang": 1.905, "bond_order": 1.15, "charge": -0.65, "angle_from_the_leaving_atom": 77}, {"atoms": "Si2–O3", "group": "OH", "length_ang": 1.623, "bond_order": 0.94, "charge": -0.88, "hydrogen_bonds_accepted": 0, "angle_from_the_leaving_atom": 63}, {"atoms": "Si2–Si4", "group": "SiH₃", "length_ang": 2.363, "bond_order": 0.95, "charge": 0.36, "angle_from_the_leaving_atom": 119}, {"atoms": "Si2–F6", "group": "F", "length_ang": 3.28, "bond_order": 0, "charge": -0.67, "hydrogen_bonds_accepted": 3, "angle_from_the_leaving_atom": 59}], "other_imaginary_modes_counted_as_real_per_cm": ["35i"]}, "the products' complex"], "barrier_at_25_C_kJ_per_mol": {"ωB97M-V": 115.9, "PBE0-D3(BJ)": 109.6, "r²SCAN-D4": 98.8, "LC-ωPBE-D3(BJ)": 121.1, "CCSD(T)": 125.7, "ωB97M-V in C-PCM": 114.7}}, "net_reaction": {"about": "That bond's reaction with the neutral reagent, between separate molecules in the continuum with no explicit water, each at 1 mol/L but for water, which is pure. Against eight measured equilibria, ωB97M-V's net reactions are 28 kJ/mol (109%) too favourable for the four in which HF replaces a borate's OH, and 6 (47%) off on average for the rest. Against the NBS tables (Wagman et al., J. Phys. Chem. Ref. Data 11, Suppl. 2, 1982), ωB97M-V in SMD hydrates a lone HF 14 kJ/mol (43%) too weakly, and a water 4 kJ/mol (16%) too strongly, which by itself makes the side with HF too high.", "smiles": "F + [BH3-][SiH](O)[SiH3] >> [BH3-][Si](O)(F)[SiH3] + [H][H]", "free_energy_at_25_C_kJ_per_mol": {"ωB97M-V": -121.1, "PBE0-D3(BJ)": -110.6, "r²SCAN-D4": -125.8, "LC-ωPBE-D3(BJ)": -115.9, "CCSD(T)": -117.8, "ωB97M-V in C-PCM": -126.5}, "energy_without_thermal_terms_by_ωB97M-V_kJ_per_mol": -119.7}, "other_saddles_or_held_points": {"about": "These are the structures' own B3LYP-D4 energies, with no thermal terms, above the reactants' complex. None is on the paths above.", "list": [{"between": ["the reactants' complex", "an adduct"], "is_a_saddle": true, "energy_kJ_per_mol": 82.0, "changing_bonds_ang": ["Si–F 2.09", "F–H 1.49", "O–H 1.51", "O–H 1.04"]}, {"between": ["the products' complex", "an adduct"], "is_a_saddle": true, "energy_kJ_per_mol": 109.8, "changing_bonds_ang": ["Si–H 1.66", "O–H 1.16", "O–H 1.26", "O–H 1.02"]}]}, "starts_in_the_search": 7773, "series": ["Si(SiH₃)(OH)R–H, in which what changes is the group R on the centre", "Si(BH₃⁻)(SiH₃)(OH)–H with each etchant"], "structures_ang": {"the separate cluster": ["B -1.675 -0.906 -0.537", "Si 0.063 -0.563 0.377", "O 1.298 -1.595 -0.196", "Si 0.897 1.643 0.146", "H -2.026 -2.075 -0.329", "H -1.552 -0.700 -1.750", "H -2.504 -0.122 -0.055", "H 0.059 -0.744 1.876", "H 2.170 -1.495 0.216", "H 0.012 2.647 0.812", "H 2.261 1.845 0.724", "H 0.996 2.065 -1.284"], "the reactants' complex": ["B 1.133 -1.401 0.882", "Si 0.168 -1.286 -0.861", "O -0.677 0.204 -1.134", "Si -1.484 -2.945 -1.192", "H 1.002 -1.341 -2.107", "F 0.411 2.086 -2.112", "O 0.583 1.622 2.059", "O 1.513 3.315 0.079", "O -1.892 1.203 1.018", "H 1.977 -0.499 0.949", "H 1.691 -2.502 0.931", "H 0.314 -1.299 1.799", "H -0.068 1.254 -1.697", "H -2.233 -2.816 -2.478", "H -2.509 -2.914 -0.107", "H -0.897 -4.318 -1.175", "H -1.044 1.382 1.504", "H -2.352 0.531 1.544", "H 0.951 0.747 1.826", "H 0.960 2.234 1.381", "H 2.478 3.288 -0.013", "H 1.170 2.911 -0.748", "H -1.198 0.545 -0.350"], "saddle 1": ["B 3.263 0.761 0.770", "Si 1.292 0.429 0.646", "O 0.727 -1.355 0.516", "Si -0.344 2.076 0.235", "H 0.847 0.282 2.122", "F 1.243 0.115 -1.328", "O -2.929 -1.220 -0.789", "O -1.023 -0.377 -2.541", "O -1.583 -1.881 1.437", "H 3.432 1.569 1.696", "H 3.794 -0.317 1.079", "H 3.755 1.193 -0.277", "H 0.713 -1.666 -0.406", "H -1.726 1.508 0.168", "H -0.383 3.064 1.359", "H -0.182 2.880 -1.014", "H -0.143 -0.197 -2.112", "H -2.149 -1.612 0.659", "H -3.522 -0.463 -0.666", "H -0.845 -1.042 -3.222", "H -2.235 -0.902 -1.424", "H -1.811 -1.264 2.150", "H -0.190 -1.581 0.941"], "intermediate 1": ["B 3.206 0.788 0.809", "Si 1.252 0.423 0.555", "O 0.739 -1.399 0.437", "Si -0.362 2.110 0.187", "H 0.737 0.253 2.011", "F 1.259 0.132 -1.341", "O -2.933 -1.022 -0.705", "O -1.009 -0.465 -2.564", "O -1.552 -2.008 1.384", "H 3.296 1.621 1.724", "H 3.736 -0.271 1.180", "H 3.766 1.207 -0.211", "H 0.734 -1.745 -0.472", "H -1.766 1.590 0.185", "H -0.319 3.097 1.313", "H -0.243 2.915 -1.068", "H -0.137 -0.253 -2.146", "H -2.130 -1.635 0.661", "H -3.290 -0.153 -0.464", "H -0.837 -1.219 -3.147", "H -2.233 -0.823 -1.379", "H -1.757 -1.487 2.176", "H -0.158 -1.656 0.874"], "saddle 2": ["B 1.683 0.370 1.416", "Si 0.066 0.468 0.223", "O 0.013 -0.436 -1.283", "Si -1.937 1.588 0.780", "H -0.720 -0.820 0.884", "F 0.596 1.920 -0.866", "O 0.826 -2.879 -1.242", "O 0.124 -3.003 1.065", "O -1.077 2.956 -2.656", "H 2.413 1.369 1.353", "H 1.291 0.199 2.581", "H 2.323 -0.636 1.065", "H 0.343 0.099 -2.021", "H -2.288 1.317 2.210", "H -3.109 1.086 -0.007", "H -1.987 3.079 0.635", "H 1.791 -2.914 -1.346", "H 0.554 -1.898 -1.361", "H 0.531 -3.046 -0.031", "H -0.262 -2.039 1.088", "H 0.881 -3.004 1.677", "H -0.457 2.599 -1.977", "H -1.598 3.624 -2.186"], "the products' complex": ["B -0.994 -1.681 -2.110", "Si 0.567 -0.877 -1.201", "O 0.820 -1.504 0.337", "Si 0.666 1.490 -0.961", "H -2.577 1.137 -2.297", "F 2.012 -1.186 -1.984", "O 2.421 -0.110 2.033", "O 0.161 1.100 3.022", "O -1.300 -1.020 2.045", "H -0.837 -2.906 -2.181", "H -1.098 -1.187 -3.237", "H -1.994 -1.411 -1.434", "H 1.482 -1.043 0.916", "H 0.502 2.189 -2.270", "H -0.419 1.996 -0.070", "H 1.954 1.974 -0.381", "H 1.677 0.419 2.417", "H -2.071 -0.786 1.505", "H 2.976 0.534 1.568", "H -2.826 1.856 -2.309", "H -0.059 1.895 2.514", "H -0.456 0.404 2.685", "H -0.607 -1.285 1.394"], "saddle 3": ["B 1.972 -0.045 1.485", "Si 0.309 0.878 0.974", "O -1.183 0.226 0.914", "Si -0.035 3.157 1.502", "H 0.551 1.491 -0.762", "F -1.663 -2.115 0.199", "O 0.236 -0.433 -2.286", "O -2.457 -1.034 -2.049", "O 0.704 -2.682 -0.751", "H 2.025 -1.217 1.130", "H 2.887 0.633 1.023", "H 1.949 0.045 2.716", "H -1.345 -0.752 0.667", "H -0.292 3.282 2.963", "H 1.176 3.955 1.171", "H -1.199 3.719 0.768", "H 1.308 -2.309 -0.086", "H -0.745 -0.552 -2.326", "H 0.452 0.781 -1.205", "H 0.534 -1.251 -1.815", "H -2.746 -1.718 -2.671", "H -2.237 -1.518 -1.207", "H -0.201 -2.541 -0.357"], "intermediate 2": ["B 2.028 -0.027 1.572", "Si 0.394 0.903 1.250", "O -1.094 0.284 1.148", "Si 0.122 3.162 1.874", "H 0.142 2.063 -1.520", "F -1.575 -1.932 0.218", "O 0.149 -1.334 -3.114", "O -2.478 -1.089 -2.101", "O 0.798 -2.610 -0.689", "H 2.139 -1.221 1.391", "H 3.004 0.689 1.473", "H 1.507 0.201 2.725", "H -1.282 -0.670 0.784", "H -0.779 3.260 3.052", "H 1.439 3.764 2.202", "H -0.487 3.903 0.740", "H 1.408 -2.097 -0.134", "H -0.797 -1.206 -2.884", "H 0.240 1.326 -1.688", "H 0.508 -1.773 -2.311", "H -3.087 -1.752 -2.459", "H -2.200 -1.444 -1.214", "H -0.099 -2.400 -0.316"], "held point 1": ["B -2.542 1.633 -0.621", "Si -1.675 0.449 0.594", "O -0.846 0.998 1.877", "Si -1.225 -1.809 0.064", "H 0.921 3.015 -0.064", "F 1.406 -0.401 -0.140", "O 1.434 -0.165 2.387", "O 1.291 1.030 -2.309", "O 2.558 -2.637 -0.827", "H -1.356 1.489 -1.080", "H -2.736 2.789 -0.310", "H -3.298 1.072 -1.389", "H -0.014 0.520 2.195", "H -2.531 -2.518 0.193", "H -0.789 -1.940 -1.346", "H -0.269 -2.450 0.995", "H 0.995 3.525 0.496", "H 0.400 1.409 -2.326", "H 1.369 -1.049 2.779", "H 1.525 -0.315 1.395", "H 1.317 0.496 -1.469", "H 1.968 -3.345 -0.531", "H 2.095 -1.795 -0.562"]}, "run_times": ["search by a learned potential (OrbMol-v2) plus a model of solvation, 4 runs (11 to 23 atoms): 16 to 1,314 s each on 16 vCPUs (AMD EPYC, Intel Xeon).", "convergence of saddles, with the descents to their ends, by B3LYP-D4 in C-PCM water, in PySCF, 6 runs (23 atoms): 175 to 583 s each on 8 vCPUs (AMD EPYC, Intel Xeon).", "relaxation of the lowest candidates by B3LYP-D4 in C-PCM water, in PySCF, 5 runs (23 atoms): 70 to 472 s each on 8 vCPUs (AMD EPYC, Intel Xeon).", "vibrations by B3LYP-D4 in C-PCM water, in PySCF, 8 runs (23 atoms): 301 to 494 s each on 16 vCPUs (AMD EPYC).", "relaxation of the lowest candidates by B3LYP-D4 in C-PCM water, in PySCF, 5 runs (2 to 12 atoms): 12 to 117 s each on 4 vCPUs (AMD EPYC, Intel Xeon).", "vibrations by B3LYP-D4 in C-PCM water, in PySCF, 5 runs (2 to 12 atoms): 4 to 198 s each on 4 vCPUs (AMD EPYC).", "search by a learned potential (OrbMol-v2) plus a model of solvation, 2 runs (2 atoms): 11 to 13 s each on 4 vCPUs (AMD EPYC).", "def2-TZVPD single points in PySCF, in four functionals in SMD water, and in ωB97M-V also in C-PCM and a vacuum, 13 runs (2 to 23 atoms): 5 to 557 s each on 4 vCPUs (AMD EPYC, Intel Xeon)."]}